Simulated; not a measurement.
{"formula": "Mg4Zn2In", "space_group": "R-3m", "property": "relaxed structure and formation energy", "method": {"name": "r²SCAN", "program": "dft", "known_error": "On alloys and other crystals with few anions or none in our tests, it missed measured formation enthalpies by 0.05 eV per atom and volumes by 1.5% on average. Its competing phases and elements may have used any of our builds. Put on one zero, their energies agreed within 0.13 meV per atom in nine of ten, but about one magnetic run in fifty ended in another state."}, "notes": ["A learned potential took the relaxation's first steps, and DFT finished it. No distortion of lower symmetry was looked for, except any that an order of spins or orbitals brings, so the crystal may be unstable against one.", "The hull is built from a list of measured and predicted phases of these elements, in the same method. Most of those were relaxed by a learned potential and then loosely by DFT, which in a few left the potential's cell as it was.", "The states at the Fermi level are averaged over about 0.1 eV.", "A label such as Mg1 counts that element's sites, in the structure's order.", "The formation energy is relative to hcp Mg, hcp Zn and tetragonal In.", "Our list of phases has no other structure of this formula, so none was compared."], "structure": {"cell": {"a": 4.683, "c": 22.891}, "sites": [["Mg", "6c", 0, 0, 0.1312], ["Mg", "6c", 0, 0, 0.3879], ["Zn", "6c", 0, 0, 0.2507], ["In", "3a", 0, 0, 0]], "relaxed_in": "r²SCAN", "before_relaxation": {"source": "a calculated one from the Alexandria database", "space_group": "R-3m", "cell": {"a": 4.767, "c": 22.772}, "sites": [["Mg", "6c", 0, 0, 0.1321], ["Mg", "6c", 0, 0, 0.3894], ["Zn", "6c", 0, 0, 0.2533], ["In", "3a", 0, 0, 0]]}}, "values": {"formation_energy_eV_per_atom": -0.017, "energy_above_hull_meV_per_atom": 117, "cohesive_energy_eV_per_atom": 1.76, "band_gap_eV": 0.0, "states_at_fermi_level_per_eV_per_atom": 0.38, "unenhanced_sommerfeld_coefficient_mJ_per_K2_per_mol_of_atoms": 0.9, "density_g_per_cm3": 3.93, "volume_Å3_per_atom": 20.7, "magnetic_order": "none", "dimensions_of_bonding": 3, "is_polar": false, "nearest_neighbours_Å": {"Mg–Zn": 2.74, "Mg–In": 2.98}, "neighbours": {"Mg1": "4 Zn (1 at 2.74 and 3 at 2.92 Å), 1 In at 3.00 Å and 6 Mg (3 at 3.15 and 3 at 3.22 Å)", "Mg2": "4 Zn (3 at 2.78 and 1 at 3.14 Å), 3 In at 2.98 Å and 3 Mg at 3.22 Å", "Zn": "8 Mg at 2.74 to 3.14 Å and 3 In at 3.30 Å", "In": "8 Mg (6 at 2.98 and 2 at 3.00 Å) and 6 Zn at 3.30 Å"}, "lowest_mixture_of_other_formulas": [{"formula": "Mg3In", "space_group": "Pm-3m", "share_of_atoms": 0.571, "formation_energy_eV_per_atom": -0.111, "structure_is_from": "the Materials Project"}, {"formula": "MgZn2", "space_group": "P6_3/mmc", "share_of_atoms": 0.429, "formation_energy_eV_per_atom": -0.165, "structure_is_from": "the Materials Project"}], "energy_above_that_mixture_meV_per_atom": 117}, "notes_on_the_results": {"notes": ["No lower state came from starting with parallel or opposed spins."]}, "run_times": {"relaxation_and_ground_state": ["The learned potential PET-MAD, first guess at the structure, which DFT may not use (7 atoms): 17 s on 4 vCPUs (AMD EPYC).", "r²SCAN single point, 8 runs: from 7 s (7 atoms, 256 k-points, light settings) to 16 s (14 atoms, 128 k-points, spin-polarised, light settings) on 4 vCPUs (Intel Xeon), summing to 97 s.", "r²SCAN single point, 2 runs (14 atoms, 128 k-points, spin-polarised, light settings): 12 to 14 s each on 16 vCPUs (Intel Xeon).", "r²SCAN relaxation (7 atoms, 256 k-points, 5 steps): 11 s on 4 vCPUs (Intel Xeon).", "r²SCAN relaxation (7 atoms, 784 k-points, 4 steps): 10 s on 16 vCPUs (Intel Xeon).", "r²SCAN single point with band energies (7 atoms, 338 k-points, bands at 154 k-points): 18 s on 4 vCPUs (Intel Xeon).", "Together these used 19 vCPU-minutes."]}}